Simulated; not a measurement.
{"formula": "Mg2Si2As3P", "space_group": "C2", "property": "point defect", "of": {"defect": "Si on Mg's site"}, "method": {"name": "HSE06 supercell at one k-point, with the atoms held where r²SCAN left them after a search in PBEsol, and corrected for its size", "program": "VASP 6.6.1, with our DFT code for the band gap and the permittivities, and pydefect 0.10.1 for the correction"}, "notes": ["Charges from +2 to −2 were calculated, in a supercell of 48 atoms whose images lie 10.7 Å apart. There, at one mean-value k-point, away from Γ, VASP relaxed 19 defect structures with PBEsol, and then, with r²SCAN, the best at each charge that the defect held. A relaxation stops, often at its first step in the second functional, once it is predicted to gain under 4 meV more in the first or 8 meV in the second, and that gain is counted. One that runs out of steps may have up to 50 meV left. The size correction (after Kumagai and Oba) uses a static permittivity of 10.6 to 10.9 by axis.", "Only the nearest neighbours are listed, so longer bonds may be left out.", "The remaining notes are on the crystal's structure and ground state.", "The gap in r²SCAN is typically 20 to 30% too narrow, by our tests."], "caution": "Some of these results are doubtful; see the notes after them.", "structure": {"cell": {"a": 12.021, "b": 5.885, "c": 5.848, "beta": 118.53}, "sites": [["Mg", "4c", 0.1212, 0, 0.8647], ["Si", "4c", 0.123, 0.4879, 0.3784], ["As", "2a", 0, 0.7034, 0], ["As", "4c", 0.2501, 0.7409, 0.7149], ["P", "2b", 0, 0.2853, 0.5]], "relaxed_in": "r²SCAN", "starting_structure": "a calculated one from the Open Quantum Materials Database"}, "values": {"host_band_gap_eV": 1.84, "stable_charges": [2, 1, 0], "transition_levels": [{"charges": "+2/+1", "above_valence_band_eV": 1.16, "below_conduction_band_eV": 0.68}, {"charges": "+1/0", "above_valence_band_eV": 1.37, "below_conduction_band_eV": 0.47}]}, "ground_state": {"method": "r²SCAN", "program": "our DFT code", "energy_above_hull_meV_per_atom": 2, "magnetic_order": "none"}, "notes_on_the_results": {"notes": ["VASP then ran HSE06 on five of the defect's structures and on the perfect cell, with the atoms held. Those are the states that were stable in r²SCAN or might become so, and the hybrid hasn't tested any other charge. The valence-band top is the perfect cell's highest level, moved by r²SCAN's step from its k-point to the true top, and the gap of 1.8 eV is HSE06's by our DFT code.", "As the Fermi level rises through the gap, the defect's charge goes from +2 to +1, then 0. (+2/+1) lies 1.16 eV above the valence-band top and 0.68 eV below the conduction-band bottom. (+1/0) lies 1.37 eV above the valence-band top and 0.47 eV below the conduction-band bottom. No negative state was found to be stable in the gap (though the crossing (0/−1) lies only 0.31 eV inside the conduction band).", "Counting from the valence-band top, the study from r²SCAN's energies, in the same gap, has (+2/+1) at 1.10 eV; (+1/0) unsettled at 1.39 eV. That study's energy at a charge of +1 isn't plain r²SCAN's, whose self-interaction tends to spread a carrier. The trapped electron's energy is taken from its orbital, as calculated in the same structure without that carrier. Not all of that study's levels are settled.", "At a charge of +2, it has 1 P at 2.37 Å and 3 As at 2.44 to 2.48 Å, where Mg had 1 P at 2.55 Å and 3 As at 2.61 Å. At a charge of +1, with one unpaired electron and 62% of the atoms' spin on one Si, one As and one P, it has 1 P at 2.36 Å and 3 As at 2.47 to 2.52 Å, where Mg had 1 P at 2.55 Å and 3 As at 2.61 Å. At a charge of 0, it has 1 P at 2.37 Å and 3 As at 2.53 to 2.58 Å, where Mg had 1 P at 2.55 Å and 3 As at 2.61 Å, and lies 0.3 Å off the site.", "With self-interaction taken out, the study in r²SCAN traps an electron 0.73 eV from the conduction-band bottom, at a charge of +1. Methods can differ by half an eV or more on such a carrier, even on one structure.", "The charge +1 is stable by only 0.11 eV, which is within this method's error, so it may not be stable at all."], "on_the_method": {"known_error": "This sort of defect wasn't checked systematically, but donors' levels deeper than 0.1 eV were 0.3 eV from measured ones on average, and anion vacancies' 0.5 eV."}}, "run_times": {"this_property": ["Our DFT code, r²SCAN single point (8 atoms, 60 k-points): 12 s on 4 vCPUs (Intel Xeon Platinum 8259CL).", "Our DFT code, HSE06 single point with band energies (8 atoms, 60 k-points, bands at 4 k-points): 65 s on 16 vCPUs (AMD EPYC).", "Our DFT code, r²SCAN single point with band energies (8 atoms, 5×5×5 k-mesh, bands at 4 k-points): 11 s on 4 vCPUs (AMD EPYC).", "Our DFT code, r²SCAN DFPT Γ-point phonons, permittivity and Born charges with their ground state (8 atoms, 75 k-points, further k-points of its own for the field's response): 75 s on 4 vCPUs (Intel Xeon 6975P-C).", "pydefect, finite-size charge corrections, 25 runs: 2 to 3 s each on 4 vCPUs, summing to 52 s.", "Its runs, timed or not, include those on the perfect crystal, and the semilocal search for the defect's structures."]}}